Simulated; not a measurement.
{"formula": "K3DyV2O8", "space_group": "P-3m1", "property": "dielectric response", "method": {"name": "r²SCAN perturbation theory, at 0 K", "program": "our DFT code", "known_error": "In our tests against measurements, in r²SCAN, electronic permittivities under 5, in transition metals' compounds, were typically 10% off (4 crystals); in oxides with 4f in the core, three electronic ones were within 7%."}, "notes": ["The indices and the reflectance, at normal incidence, hold well below the gap and above the vibrations, and the polarisability is by Clausius and Mossotti's relation. A single permittivity is a mean over directions, and the single index and the reflectance follow from the mean electronic permittivity. The principal indices are listed lowest first, and the birefringence is their spread.", "Tensors have x along a and y in the plane of a and b, and a Born tensor is that of the atom at its site's listed position, with a row for each direction of the field. An element's sites are numbered in the structure's order.", "The listed frequencies are harmonic, at Γ and transverse, with each degenerate set given once. Stability away from Γ wasn't calculated.", "The remaining notes are on the crystal's structure and ground state.", "Dy is calculated as trivalent, with its 4f electrons held in the core, so their moment and levels are left out. Its PAW file is pslibrary's, regenerated with an added f projector that was set by agreement with VASP.", "The gap in r²SCAN is usually too narrow, but the 4f levels that are left out, above all Pr's and Tb's, can really lie inside a wide gap, and make the real one narrower still."], "caution": "Some of these results are doubtful; see the notes after them.", "values": {"static_permittivity": null, "electronic_permittivity": 3.17, "ionic_permittivity": null, "refractive_index": 1.78, "principal_refractive_indices": [1.773, 1.783, 1.783], "birefringence": 0.01, "reflectance_below_the_gap": 0.079, "electronic_polarisability_Å3_per_formula_unit": 22.8, "static_permittivity_tensor": null, "electronic_permittivity_tensor": [[3.18, 0, 0], [0, 3.18, 0], [0, 0, 3.14]], "born_charges_e": [{"site": "K1", "mean": 1.23, "tensor": [[1.25, 0, 0], [0, 1.25, 0], [0, 0, 1.19]]}, {"site": "K2", "mean": 1.18, "tensor": [[1.12, 0, 0], [0, 1.12, 0], [0, 0, 1.32]]}, {"site": "Dy", "mean": 4.92, "tensor": [[5.18, 0, 0], [0, 5.18, 0], [0, 0, 4.42]]}, {"site": "V", "mean": 3.6, "tensor": [[3.59, 0, 0], [0, 3.59, 0], [0, 0, 3.62]]}, {"site": "O1", "mean": -1.53, "tensor": [[-0.7, 0, 0], [0, -0.7, 0], [0, 0, -3.19]]}, {"site": "O2", "mean": -2.11, "tensor": [[-3.06, 1.13, -1.17], [1.13, -1.75, 0.68], [-0.95, 0.55, -1.52]]}], "infrared_active_frequencies_cm-1": [27, 99, 118, 129, 148, 172, 223, 309, 368, 377, 758, 839, 952], "permittivity_that_each_adds": null, "other_optical_frequencies_cm-1": [33, 77, 119, 124, 129, 163, 217, 335, 378, 390, 769, 908, 966], "highest_polar_longitudinal_frequency_cm-1": 1011}, "structure": {"cell": {"a": 5.918, "c": 7.52}, "sites": [["K", "1a", 0, 0, 0], ["K", "2d", "1/3", "2/3", 0.3182], ["Dy", "1b", 0, 0, 0.5], ["V", "2d", "1/3", "2/3", 0.7609], ["O", "2d", "1/3", "2/3", 0.9796], ["O", "6i", 0.1751, 0.8249, 0.679]], "relaxed_in": "r²SCAN", "starting_structure": "a calculated one from the Open Quantum Materials Database"}, "ground_state": {"method": "r²SCAN", "program": "our DFT code", "energy_above_hull_meV_per_atom": 6, "magnetic_order_without_4f_moments": "none"}, "notes_on_the_results": {"notes": ["The static permittivity is too unsure to count as a result. It rests on a polar vibration so soft, at 27 cm⁻¹, that a small error in the forces would change it by more than a fifth. As calculated, the static permittivity would be 20.8 in the plane of a and b and 7.56 along c, with a mean of 16.4. The polar vibrations' mean frequency, weighted by what each adds and taken over inverse squares, is only roughly 36 cm⁻¹.", "The lowest optical vibration's kinetic energy is 73% K and 23% O, and the highest one's 70% O and 30% V.", "The structure's symmetry forbids piezoelectricity.", "The remaining notes are on the crystal's structure and ground state.", "The crystal lies 6 meV per atom above another structure of this formula, one built by analogy with a form of K₃NdV₂O₈, in space group P2_1/m."]}, "run_times": {"this_property": ["Our DFT code, r²SCAN DFPT Γ-point phonons, permittivity and Born charges with their ground state (14 atoms, 48 k-points): 6.5 min on 16 vCPUs (Intel Xeon)."]}}